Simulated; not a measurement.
{"material": "amorphous Al₄₅Ge₃₉B₁₆ oxide", "family": "silicate glasses and oxynitrides", "design": {"base": "Al", "second": "B", "second_percent": 16, "third": "Ge", "third_percent": 39, "fourth": null, "fourth_percent": 0, "nitrogen": 0}, "nominal_atomic_percent": {"Al": 16.7, "B": 5.94, "Ge": 14.47, "O": 62.89}, "method": "One cell of this glass, which learned potentials quenched from the melt and DFT then relaxed. One cell's values scatter about the glass's. Springs kept the hot anions from pairing. So fast a quench leaves more disorder than a real glass has, and the composition may really crystallise or unmix. VASP then calculated the cells in r²SCAN+rVV10 at one k-point, without spin. A cell counts as relaxed if no force is over 0.15 eV/Å. A learned potential proposes how the ions follow a strain or a field, and directions in which it slides are pinned. That can leave one cell's modulus a fifth too high. The moduli are Voigt's averages, an upper bound. Neighbours are counted within 1.32 times the cation's usual distance to its three nearest anions, and their means are over the cations. The mean bond length averages each kind of bond's median. The formation energy is from the elements' crystals and molecules, whose runs had their own cutoff and k-meshes, with no correction. The electrons' responses are plain r²SCAN's. The spectrum is of independent electrons on a finer mesh, with the empty bands raised by HSE06's shift. Tauc's line is fitted where α is 30,000 to 200,000 per cm, and no gap is given where it ends well below the cells' lowest transitions. The index is at 633 nm, from ε∞ in a finite field, with that spectrum's dispersion.", "check_against_measurements": {"summary": "Against measurements on dense films and bulk glasses of oxides and oxynitrides, this method's mean error, and its root-mean-square error in a change, were: density 1% low and 5% (45 cases); Young's modulus 18% low and 21% (29 cases); index 1% high and 3% (34 cases); dielectric constant κ 3% low and 37% (76 cases); Tauc gap 13% low and 23% (31 cases, and 1 with no value). Over amorphous materials of all sorts, they were 1% high and 2% for 50 bond lengths, and 1% high and 13% for 53 coordination numbers. No formation energy or thermal conductivity was compared.", "properties": {"density": {"bar": "met", "least_change_taken_as_resolved": "12%"}, "Young's modulus": {"bar": "missed, with an error in a change of 21% (23% among films), against a bar of 11% and 64% for predicting no change", "least_change_taken_as_resolved": "26%"}, "refractive index": {"bar": "missed, with an error in a change of 4.1% among films, against a bar of 3.5% and 19% for predicting no change", "least_change_taken_as_resolved": "7%"}, "dielectric constant κ": {"bar": "missed, with an error in a change of 37% (45% among films), against a bar of 15% and 90% for predicting no change", "least_change_taken_as_resolved": "57%"}, "Tauc gap": {"bar": "missed, with an error in a change of 23%, against a bar of 9% and 39% for predicting no change", "least_change_taken_as_resolved": "26%"}, "mean bond length": {"bar": "missed, with an error in a change of 2.7% among films, against a bar of 2% and 22% for predicting no change", "least_change_taken_as_resolved": "4%"}, "mean coordination number": {"bar": "missed, with an error in a change of 13% (15% among films), against a bar of 10% and 69% for predicting no change", "least_change_taken_as_resolved": "17%"}}}, "atoms_in_the_cell": {"Al": 16, "B": 6, "Ge": 14, "O": 61}, "density_g_per_cm3": 3.451, "youngs_modulus_gpa": 85.718, "mean_coordination": 4.167, "mean_bond_length_angstrom": 1.733, "formation_energy_ev_per_atom": -2.431, "bulk_modulus_gpa": 69.017, "shear_modulus_gpa": 33.147, "failures": [], "structure_from_the_learned_potential": {"cubic_cell_side_angstrom": 10.679, "positions_angstrom": {"Al": [[6.323, 2.946, 3.873], [1.842, 8.969, 3.92], [6.501, 8.841, 1.275], [1.728, 7.054, 9.141], [5.532, 8.513, 8.572], [10.309, 0.103, 5.301], [7.004, 1.487, 6.563], [4.499, 6.941, 0.439], [7.836, 3.169, 1.65], [7.627, 4.046, 6.822], [6.814, 6.128, 9.447], [2.365, 5.501, 6.216], [7.89, 0.259, 2.629], [8.757, 9.252, 7.633], [5.329, 4.535, 1.412], [5.252, 10.35, 4.008]], "B": [[2.779, 9.343, 8.006], [3.758, 8.601, 2.6], [5.394, 0.059, 10.493], [1.336, 2.63, 2.485], [9.67, 6.897, 9.151], [6.718, 9.661, 6.28]], "Ge": [[8.156, 3.146, 9.35], [0.568, 7.957, 6.713], [10.148, 5.177, 5.569], [9.705, 10.305, 10.341], [3.572, 2.449, 4.23], [1.185, 2.561, 6.452], [5.314, 6.025, 6.481], [0.688, 2.256, 9.611], [10.314, 4.842, 2.423], [3.971, 5.754, 3.822], [10.62, 0.134, 2.679], [3.655, 2.183, 0.007], [4.324, 0.881, 8.089], [9.814, 7.958, 1.519]], "O": [[10.402, 6.876, 5.486], [5.062, 1.484, 4.011], [8.101, 8.162, 1.695], [5.706, 5.564, 0.065], [5.385, 10.44, 9.1], [9.713, 7.733, 7.981], [8.439, 6.727, 9.694], [1.174, 3.978, 2.496], [6.965, 8.857, 7.399], [4.21, 0.526, 0.352], [5.659, 9.57, 5.508], [3.724, 9.731, 3.419], [5.309, 1.252, 6.763], [1.546, 8.744, 8.307], [6.494, 10.43, 0.503], [4.468, 3.101, 1.166], [10.49, 1.663, 6.003], [10.592, 6.498, 2.0], [3.907, 8.625, 7.945], [7.128, 2.829, 5.446], [4.574, 3.927, 4.122], [4.779, 8.292, 1.717], [6.776, 5.298, 6.014], [6.621, 4.148, 2.521], [0.307, 1.772, 2.153], [1.048, 4.264, 5.966], [9.296, 4.461, 6.838], [9.596, 4.636, 4.013], [1.044, 10.617, 4.155], [6.559, 9.876, 2.942], [4.929, 6.793, 4.873], [7.329, 4.561, 8.661], [4.199, 2.349, 9.024], [9.232, 0.126, 3.845], [2.516, 2.068, 2.916], [1.952, 2.621, 0.106], [0.243, 9.04, 2.529], [7.741, 10.617, 6.186], [5.93, 7.967, 10.267], [2.407, 5.706, 4.48], [10.306, 8.705, 0.001], [2.794, 0.053, 7.892], [3.912, 5.062, 6.827], [5.751, 6.746, 8.076], [0.433, 0.572, 9.978], [1.806, 8.515, 5.576], [0.159, 6.42, 9.625], [7.477, 1.918, 2.836], [9.889, 3.154, 9.561], [9.238, 4.08, 1.35], [3.068, 6.954, 10.194], [8.642, 10.317, 9.011], [2.666, 7.848, 2.776], [4.284, 5.782, 2.103], [10.099, 9.484, 6.439], [1.534, 2.613, 8.135], [7.83, 2.354, 7.808], [9.187, 0.142, 1.331], [2.751, 2.148, 5.729], [7.329, 2.621, 0.073], [1.575, 6.503, 7.397]]}}, "structure_relaxed_by_dft": {"cubic_cell_side_angstrom": 10.62, "positions_angstrom": {"Al": [[6.233, 2.988, 3.813], [1.751, 9.072, 3.969], [6.494, 8.764, 1.273], [1.691, 6.968, 9.094], [5.55, 8.508, 8.525], [9.831, 0.083, 5.314], [6.958, 1.515, 6.449], [4.465, 6.927, 0.42], [7.797, 3.237, 1.612], [7.531, 4.084, 6.738], [6.751, 6.038, 9.381], [2.355, 5.295, 6.248], [7.714, 0.286, 2.357], [8.767, 9.019, 7.68], [5.277, 4.607, 1.527], [5.206, 10.31, 3.971]], "B": [[2.772, 9.288, 7.992], [3.732, 8.63, 2.6], [5.512, 0.124, 10.488], [1.359, 2.621, 2.425], [9.629, 6.714, 9.148], [6.754, 9.633, 6.163]], "Ge": [[8.117, 3.093, 9.25], [0.584, 7.852, 6.643], [10.1, 5.09, 5.529], [9.769, 10.197, 10.271], [3.563, 2.463, 4.165], [1.119, 2.386, 6.374], [5.244, 6.032, 6.404], [0.742, 2.192, 9.534], [10.311, 4.801, 2.398], [3.621, 6.197, 3.714], [10.502, 0.199, 2.711], [3.701, 2.216, 0.056], [4.329, 0.884, 8.083], [9.838, 7.92, 1.563]], "O": [[10.366, 6.793, 5.411], [5.047, 1.449, 3.989], [8.115, 8.123, 1.702], [5.659, 5.558, 0.099], [5.437, 10.406, 9.108], [9.7, 7.536, 7.966], [8.379, 6.608, 9.673], [1.249, 3.981, 2.401], [6.993, 8.876, 7.325], [4.368, 0.604, 0.462], [5.667, 9.496, 5.434], [3.598, 9.777, 3.358], [5.294, 1.176, 6.724], [1.54, 8.659, 8.265], [6.646, 10.415, 0.546], [4.446, 3.17, 1.226], [10.251, 1.603, 6.062], [0.002, 6.497, 2.133], [3.926, 8.607, 7.904], [7.063, 2.886, 5.383], [4.577, 3.884, 4.049], [4.686, 8.333, 1.675], [6.739, 5.388, 5.918], [6.648, 4.245, 2.522], [0.264, 1.82, 2.152], [1.001, 4.125, 5.985], [9.195, 4.502, 6.83], [9.593, 4.485, 3.977], [0.832, 10.617, 4.278], [6.463, 9.786, 2.882], [4.732, 6.906, 4.892], [7.224, 4.499, 8.574], [4.253, 2.362, 9.01], [9.014, 0.104, 3.701], [2.508, 2.001, 2.852], [1.981, 2.6, 0.108], [0.378, 9.059, 2.51], [7.748, 0.012, 5.968], [5.907, 7.975, 10.24], [2.288, 5.54, 4.515], [10.344, 8.582, 0.012], [2.785, 0.063, 7.927], [3.938, 4.97, 6.832], [5.74, 6.748, 8.024], [0.569, 0.495, 9.911], [1.84, 8.466, 5.564], [0.175, 6.243, 9.634], [7.37, 1.944, 2.729], [9.85, 3.036, 9.495], [9.204, 4.144, 1.282], [3.018, 6.934, 10.161], [8.667, 10.168, 8.97], [2.744, 7.741, 2.995], [4.21, 5.876, 2.09], [9.96, 9.317, 6.389], [1.571, 2.512, 8.045], [7.78, 2.31, 7.724], [9.19, 0.14, 1.259], [2.69, 2.041, 5.631], [7.29, 2.62, 0.056], [1.586, 6.398, 7.362]]}}, "run_times": ["melt and quench on the learned potential PET-MAD-S 1.6 (with VASP's single points, to correct its pressure), 6 runs (97 to 100 atoms): 5,701 to 7,486 s each on 4 vCPUs (AMD EPYC).", "r²SCAN+rVV10 relaxation in VASP, 6 runs (97 to 100 atoms): 433 to 2,317 s each on 16 vCPUs (AMD EPYC).", "r²SCAN response to a field in VASP, 4 runs (97 to 100 atoms): 971 to 3,506 s each on 16 vCPUs (AMD EPYC).", "r²SCAN+rVV10 force constants in VASP, 4 runs (97 to 100 atoms): 698 to 1,439 s each on 16 vCPUs (AMD EPYC).", "r²SCAN+rVV10 elastic constants in VASP, 6 runs (97 to 100 atoms): 1,147 to 2,017 s each on 16 vCPUs (AMD EPYC, Intel Xeon).", "HSE06 levels in VASP, 4 runs (97 to 100 atoms): 146 to 198 s each on 16 vCPUs (AMD EPYC).", "r²SCAN optical spectrum in VASP, 4 runs (97 to 100 atoms): 375 to 757 s each on 16 vCPUs (AMD EPYC, Intel Xeon)."]}